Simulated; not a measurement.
{"formula": "Cs2NaBiCl6", "space_group": "Fm-3m", "property": "the gap in a hybrid that is tuned to an exact condition in this crystal", "method": {"name": "an optimally tuned hybrid, starting from the crystal as relaxed in r²SCAN+rVV10", "program": "Our DFT code; Quantum ESPRESSO 7.5 and the patched development version 8.0dev_s227 for the tuning; Wannier90 4.0.3", "run_in": "an optimally tuned hybrid with spin–orbit coupling", "in_general": "It is a PBE-based variant of Wing et al.'s hybrid (arXiv:2012.03278). Exact exchange has a share 1/ε∞ at long range. At short range it is tuned until removing an electron from a valence Wannier function costs its level's depth. Elements beyond Ni bring spin–orbit coupling. On 16 simple solids' measured cells, ours missed measured gaps by 0.13 eV on average, 0.4 at worst, allowing for omitted zero-point motion. Quantum ESPRESSO gives the energies, Wannier90 the function, pydefect the images' term and our DFT code the bands. Our own scripts find the share and the function's level and spread, and take spin–orbit coupling and off-mesh edges from a simpler hybrid.", "caveats": ["With r²SCAN's permittivity in place of a hybrid's, this version's gaps lay 0.1 eV under the published method's on average in 16 solids, and 0.3 eV under at most."]}, "notes": ["The crystal as relaxed in r²SCAN+rVV10 was calculated, with no atom moved, in a hybrid based on PBE whose share of exact exchange changes smoothly with the distance between electrons, from one value to another, and is half-way at 1.3 Å. That distance, set by a range parameter of 0.2 per bohr, is held fixed. Quantum ESPRESSO and Wannier90 tuned the share, and our DFT code gave the bands.", "None of the solids behind this hybrid's stated error has an element beyond Ba, so its error here may be larger.", "This is the gap of a rigid lattice. Zero-point motion narrows MgO's by 0.5 eV and LiF's by 1.2 (Miglio et al., arXiv:2011.12765; Engel et al., arXiv:2205.04265)."], "values": {"band_gap_by_the_optimally_tuned_hybrid_in_eV": 5.19, "excess_of_the_least_direct_gap_over_the_band_gap_by_the_optimally_tuned_hybrid_in_eV": 0.34, "tuned_share_of_exact_exchange_at_short_range_in_%": 42, "spread_of_the_Wannier_function_that_it's_tuned_on_in_Å²": 8.5}, "structure": {"cell": {"a": 10.767}, "sites": [["Cs", "8c", 0.25, 0.25, 0.25], ["Na", "4a", 0, 0, 0], ["Bi", "4b", 0.5, 0.5, 0.5], ["Cl", "24e", 0.2502, 0, 0]], "relaxed_in": "r²SCAN+rVV10", "starting_structure": "a measured one from the Crystallography Open Database"}, "notes_on_the_results": {"notes": ["At long range the share is 33.7%, the inverse of the electronic permittivity, which by perturbation theory in r²SCAN is 2.97.", "The share at short range was tuned on a Wannier function of the topmost isolated valence bands (15 per formula unit). Of the functions nearest to Bi, which make up 85% of the levels near the valence top, it had the highest mean level in a first trial. Its centre is at Bi, and its spread is 8.50 Å².", "In exact theory, taking an electron out of the highest filled level costs just that level's depth. A solid's bands are too spread out to show whether a hybrid obeys this, so it is asked of the function. In a cell of 40 atoms, with 0.65 eV added for the hole's periodic images, taking the electron out cost 0.16 eV more than the depth at a share of 33%, and 0.21 eV less than the depth at a share of 54%. A straight line through those gives the tuned share, 42.0%. An error of a tenth in the images' term would move that by 3.7 points.", "Band gap in the tuned hybrid, with spin–orbit coupling: 5.19 eV, indirect, from W to Γ. The least direct gap is 5.53 eV, at L. Without the coupling the band gap is 6.19 eV."]}, "run_times": {"this_calculation": ["Our DFT code, r²SCAN DFPT permittivity and Born charges with their ground state (10 atoms, 3×3×3 k-mesh, further k-points of its own for the field's response): 26 s on 4 vCPUs (AMD EPYC).", "pydefect, image-charge correction: 2 s on 4 vCPUs (AMD EPYC).", "Our DFT code, PBE-based global hybrid single point with band energies (10 atoms, 16 k-points, bands at 2 k-points): 14 s on 16 vCPUs (AMD EPYC).", "Our DFT code, range-separated hybrid single point (10 atoms, 16 k-points): 8 s on 16 vCPUs (AMD EPYC).", "Our DFT code, r²SCAN+SOC single point with band energies (10 atoms, 3×3×3 k-mesh, with a search for the band edges over many further k-points): 8 s on 16 vCPUs (AMD EPYC).", "Our DFT code, PBE-based global hybrid+SOC single point with band energies (10 atoms, 16 k-points, bands at 2 k-points): 61 s on 16 vCPUs (AMD EPYC)."]}}